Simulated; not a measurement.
{"formula": "YTiO3", "space_group": "Pnma", "property": "magnetic ground state among collinear orders", "method": {"name": "r²SCAN", "program": "dft", "known_error": "On insulators without a U in our tests, it told rightly whether a magnet has a net moment or is an antiferromagnet in 124 of 135, missed measured ordered moments by 0.4 μB on average, and gave an order to 9 of 22 that really have none."}, "notes": ["The moments are spins alone, and a site's is that within a sphere whose radius is about 0.4 of its atom's shortest bond."], "caution": "Some of these results are doubtful; see the notes after them.", "structure": {"cell": {"a": 5.708, "b": 7.597, "c": 5.305}, "sites": [["Y", "4c", 0.0752, 0.25, 0.4761], ["Ti", "4a", 0, 0, 0], ["O", "4c", 0.4567, 0.25, 0.6227], ["O", "8d", 0.1925, 0.5573, 0.6904]], "relaxed_in": "r²SCAN", "starting_structure": "a measured one from the Crystallography Open Database"}, "values": {"magnetic_order": "ferromagnetic", "kind_of_order_is_decided_in_this_method": true, "net_moment_μB_per_formula_unit": 1.0, "magnetisation_T": 0.2, "site_moments_μB": {"Ti": 0.65}, "list_of_orders": [{"order": "parallel spins", "energy_meV_per_magnetic_atom": 0}, {"order": "spins opposed in half of the Ti–Ti pairs at 3.80 Å, none at 3.90 Å and none at 5.31 Å", "energy_meV_per_magnetic_atom": 4.9}, {"order": "spins opposed in all of the Ti–Ti pairs at 3.80 Å, none at 3.90 Å and none at 5.31 Å", "energy_meV_per_magnetic_atom": 10.3}, {"order": "spins opposed in none of the Ti–Ti pairs at 3.80 Å, half at 3.90 Å and all at 5.31 Å", "energy_meV_per_magnetic_atom": 18.2}, {"order": "spins opposed in none of the Ti–Ti pairs at 3.80 Å, all at 3.90 Å and none at 5.31 Å", "energy_meV_per_magnetic_atom": 41}]}, "measured": ["The measured magnetic order is ferromagnetic, with smaller G-type and A-type antiferromagnetic components, at 10 K, by neutron diffraction, on a single crystal (Ulrich et al., arXiv:cond-mat/0209400, 2002).", "The measured net moment is 0.84 μB per formula unit, in a field of 7 T along the easy axis, at 5 K, by SQUID magnetometry, on a single crystal (Kovaleva et al., arXiv:0708.1702, 2007).", "The measured ordered moment of its Ti atoms is 0.753 μB, the component along the 7.6 Å axis, at 2 K, by neutron diffraction, on a powder (Komarek et al., arXiv:cond-mat/0701452, 2007).", "A real order can be non-collinear, or repeat over a longer distance than any of the few arrangements that are calculated.", "A measured moment includes the orbital part, which a calculation without spin–orbit coupling leaves out.", "An ordered moment that is measured by neutrons includes the orbital part, and in an antiferromagnet is lowered by zero-point fluctuations of the spins, while a calculated one is the spin within a sphere.", "Measured: net moment 0.168 μB/atom (in a field of 7 T along the easy axis, at 5 K, by SQUID magnetometry, on a single crystal).", "Measured: ordered moment 0.753 μB (for Ti, 2 K, neutron powder diffraction).", "Measured: saturation moment per atom 0.16 μB (orthorhombic GdFeO3-type perovskite, single crystal, magnetometry).", "Measured: saturation moment per atom 0.168 μB (orthorhombic GdFeO3-type perovskite, single crystal, 5 K, SQUID magnetometry)."], "ground_state": {"method": "r²SCAN", "program": "dft", "energy_above_hull_meV_per_atom": 22}, "notes_on_the_results": {"notes": ["By their coarse meshes of k-points, the list's energies can be several meV off.", "Learned potentials relaxed some other structures of this formula and put them higher, and DFT didn't calculate them, so one may still be lower.", "The pairs that O bridges at over 140° are Ti–O–Ti at 3.90 Å (144°).", "This is the lowest state found from 18 collinear starts. The list's distances and energies, per Ti, are from rougher runs with fewer k-points, on the structure relaxed from parallel spins. With the full k-points, and relaxed only where that promised a gain, the best other state of short period lies 10.2 meV per Ti higher. An order that turns over less often, as with two layers up and two down, lies closer to parallel spins, at +4.9 meV per Ti with the full k-points, but isn't counted as the best other state. The list leaves out further states, from +19.4 up.", "Without a U, the gap in r²SCAN of a compound with moments on an open d shell can be several times too narrow."]}}